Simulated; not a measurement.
{"formula": "CsH2F3", "space_group": "P2_12_12_1", "property": "Bader charges", "method": {"name": "r²SCAN, with Bader's analysis of the density", "program": "our DFT code", "known_error": "In our tests on over 100 crystals, our DFT code's and VASP's mean charges of an element differed by 0.01 e in the median, and by about 0.3 e at most, in perchlorates, where our DFT code's match a calculation with all the electrons."}, "notes": ["A Bader charge is not an oxidation state: in a salt it's usually smaller, and in an alloy it also counts how the atoms share the space.", "Our own script averages the atoms' charges, and gives any maximum of the density on a bond between two like atoms of a non-metal or metalloid to those atoms.", "The remaining notes are on the crystal's structure and ground state.", "The gap of a halide in r²SCAN is typically 25 to 35% too narrow, by our tests."], "structure": {"cell": {"a": 7.399, "b": 9.014, "c": 11.399}, "sites": [["Cs", "4a", 0.0182, 0.1446, 0.3898], ["Cs", "4a", 0.0228, 0.2159, 0.8407], ["H", "4a", 0.0229, 0.235, 0.1158], ["H", "4a", 0.038, 0.4105, 0.5589], ["H", "4a", 0.2034, 0.4795, 0.3811], ["H", "4a", 0.2122, 0.0036, 0.1281], ["F", "4a", 0.0643, 0.8725, 0.8896], ["F", "4a", 0.077, 0.8086, 0.4005], ["F", "4a", 0.1587, 0.1446, 0.1373], ["F", "4a", 0.1724, 0.4624, 0.4972], ["F", "4a", 0.236, 0.0993, 0.6257], ["F", "4a", 0.236, 0.4888, 0.2963]], "relaxed_in": "r²SCAN", "starting_structure": "a calculated one from the Materials Project"}, "values": {"mean_charges_e": {"Cs": 0.95, "H": 0.74, "F": -0.81}, "mean_basin_volumes_Å3": {"Cs": 36.3, "H": 0.9, "F": 18.7}}, "ground_state": {"method": "r²SCAN", "program": "our DFT code", "energy_above_hull_meV_per_atom": 0, "magnetic_order": "none"}, "run_times": {"this_property": ["Our DFT code, r²SCAN single point with Bader charges (48 atoms, 60 k-points): 38 s on 16 vCPUs (AMD EPYC)."]}}